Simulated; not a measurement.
{"series": "Fe on Zn's site in different crystals", "what_changes": "the host, in order of its band gap", "about": "These values are gathered from the members' own records, and the series may have further members that aren't given here. A pair of members is compared in the methods that have both. The methods disagree on it if two put it in opposite orders, each by more than any stated margin, and it's otherwise too close to tell if one is within that margin. Signs are counted likewise. A percentage is null where the mean size is within the margin. Agreement between methods doesn't show that they're right.", "quantities": [{"quantity": "the donor level, at which it stops being positive, in eV below the conduction-band bottom", "methods_and_checks": ["Each member is one guest atom in a supercell at one k-point, corrected for the cell's size, and usually by a larger cell in r²SCAN, which in narrow gaps has four. With VASP its structures were searched for in PBEsol and relaxed in r²SCAN, with rVV10 where that is named. The hybrids HSE06 and DD-RSH-CAM, in our DFT code, start mainly from those and from each other's, and r²SCAN's levels are set against HSE06's band edges, so the three aren't independent. Spin–orbit coupling is left out. Where an element has several sites, members may be on different ones. A value that isn't settled is left out, and the members' own records have further doubts. On 104 measured levels r²SCAN was 14% of the gap off on average, which passed our mark. It missed on 3d metals on a site and in Ge. On 105 measured levels HSE06 was 13% of the gap off on average, which passed our mark. It missed on 3d metals on a site, on interstitials and in Ge. On 98 measured levels DD-RSH-CAM was 16% of the gap off on average, which passed our mark. It missed on 3d metals on a site, on interstitials, in Ge, on single acceptors, on interstitial hydrogen and on 3d metals. The tests of the method as it's run here weren't blind: the calculation, and our rules for which values count, were refined after results on those cases had been seen, though nothing was fitted to them. In earlier blind tests against measurement, all three passed our mark on hydrogen and missed it on single donors, and r²SCAN passed it on 3d metals and missed it on single acceptors. A level in the gap is never negative, so the tally of signs says nothing here."], "members": [{"member": "ZnTe (F-43m)", "note": "None was found in HSE06 and DD-RSH-CAM.", "r²SCAN+rVV10": 1.98}, {"member": "ZnSe (F-43m)", "r²SCAN": 1.66, "HSE06": 2.12, "DD-RSH-CAM": 2.48}, {"member": "MgZn7Se8 (F-43m)", "r²SCAN": 1.67, "HSE06": 2.15, "DD-RSH-CAM": 2.55}, {"member": "Zn2SnO4 (P4_122)", "note": "It has no larger supercell.", "r²SCAN": 0.3, "HSE06": 0.53, "DD-RSH-CAM": 0.51}, {"member": "MgZn3Se4 (P-43m)", "r²SCAN": 1.75, "HSE06": 2.21, "DD-RSH-CAM": 2.62}, {"member": "Zn4SeS3 (P-43m)", "r²SCAN": 2.05, "HSE06": 2.48, "DD-RSH-CAM": 2.7}, {"member": "MgZnSe2 (P-4m2)", "r²SCAN+rVV10": 1.89, "HSE06": 2.35, "DD-RSH-CAM": 2.84}, {"member": "MgZnO2 (Pmc2_1)", "r²SCAN": 0.62, "HSE06": 0.88, "DD-RSH-CAM": 1.11}, {"member": "ZnS (F-43m)", "r²SCAN": 2.3, "HSE06": 2.71, "DD-RSH-CAM": 2.91}], "agreement": {"margin": 0.05, "all methods": {"on_each_member's_sign": {"agree": 8, "disagree": 0}, "on_each_pair's_order": {"agree": 26, "disagree": 1, "too_close_to_tell": 1}}, "DD-RSH-CAM against HSE06": {"on_each_member's_sign": {"agree": 8, "disagree": 0}, "on_each_pair's_order": {"agree": 26, "disagree": 1, "too_close_to_tell": 1}, "mean_difference": 0.286, "mean_absolute_difference_as_percent_of_the_mean_size": 15.1, "mean_absolute_difference_in_changes_between_members_as_percent_of_their_mean_size": 22.0}, "r²SCAN against HSE06": {"on_each_member's_sign": {"agree": 7, "disagree": 0}, "on_each_pair's_order": {"agree": 20, "disagree": 0, "too_close_to_tell": 1}, "mean_difference": -0.39, "mean_absolute_difference_as_percent_of_the_mean_size": 20.9, "mean_absolute_difference_in_changes_between_members_as_percent_of_their_mean_size": 12.2}}}, {"quantity": "the acceptor level, at which it turns negative, in eV above the valence-band top", "methods_and_checks": ["Each member is one guest atom in a supercell at one k-point, corrected for the cell's size, and usually by a larger cell in r²SCAN, which in narrow gaps has four. With VASP its structures were searched for in PBEsol and relaxed in r²SCAN, with rVV10 where that is named. The hybrids HSE06 and DD-RSH-CAM, in our DFT code, start mainly from those and from each other's, and r²SCAN's levels are set against HSE06's band edges, so the three aren't independent. Spin–orbit coupling is left out. Where an element has several sites, members may be on different ones. A value that isn't settled is left out, and the members' own records have further doubts. On 104 measured levels r²SCAN was 14% of the gap off on average, which passed our mark. It missed on 3d metals on a site and in Ge. On 105 measured levels HSE06 was 13% of the gap off on average, which passed our mark. It missed on 3d metals on a site, on interstitials and in Ge. On 98 measured levels DD-RSH-CAM was 16% of the gap off on average, which passed our mark. It missed on 3d metals on a site, on interstitials, in Ge, on single acceptors, on interstitial hydrogen and on 3d metals. The tests of the method as it's run here weren't blind: the calculation, and our rules for which values count, were refined after results on those cases had been seen, though nothing was fitted to them. In earlier blind tests against measurement, all three passed our mark on hydrogen and missed it on single donors, and r²SCAN passed it on 3d metals and missed it on single acceptors. A level in the gap is never negative, so the tally of signs says nothing here."], "members": [{"member": "ZnTe (F-43m)", "note": "None was found in DD-RSH-CAM.", "r²SCAN+rVV10": 1.52, "HSE06": 1.78}, {"member": "ZnSe (F-43m)", "note": "None was found in HSE06 and DD-RSH-CAM.", "r²SCAN": 2.38}, {"member": "MgZn7Se8 (F-43m)", "note": "None was found in each method."}, {"member": "Zn2SnO4 (P4_122)", "note": "None was found in HSE06. None is counted, though there may be one, in r²SCAN. It isn't settled in DD-RSH-CAM. It has no larger supercell."}, {"member": "MgZn3Se4 (P-43m)", "note": "None was found in each method."}, {"member": "Zn4SeS3 (P-43m)", "note": "None was found in HSE06 and DD-RSH-CAM.", "r²SCAN": 2.71}, {"member": "MgZnSe2 (P-4m2)", "note": "None was found in each method."}, {"member": "MgZnO2 (Pmc2_1)", "note": "None was found in HSE06. None is counted, though there may be one, in r²SCAN and DD-RSH-CAM."}, {"member": "ZnS (F-43m)", "note": "None was found in DD-RSH-CAM.", "r²SCAN": 2.87, "HSE06": 3.21}]}, {"quantity": "formation energy from the elements at 0 K, with the Fermi level in mid-gap, in eV", "methods_and_checks": ["The guest comes from its element at 0 K, and any atom that it replaces returns to its own, so no compound limits their chemical potentials. The Fermi level is in the middle of HSE06's gap, and each method has its own lowest charge there. The elements have r²SCAN's structures and magnetic orders in each method, but for weak moments and moves worth under 0.05 eV, and any change that r²SCAN found in a larger supercell is added in each. Unless it's noted otherwise, the r²SCAN and rev-vdW-DF2 values are VASP's, shifted by our DFT code's difference from it on single points in r²SCAN. The HSE06 value comes from the same code and supercells as its levels, with no dispersion forces. The rev-vdW-DF2 value comes from single points in VASP on r²SCAN's structures and spins, at each charge within 0.5 eV of the lowest in r²SCAN. HSE06's and rev-vdW-DF2's formation energies haven't been checked against measurements."], "members": [{"member": "ZnTe (F-43m)", "note": "HSE06's value rests on elemental Fe, and a hybrid is poorly suited to a magnetic metal.", "r²SCAN+rVV10": 1.3, "HSE06": 0.54, "rev-vdW-DF2": 1.61}, {"member": "ZnSe (F-43m)", "note": "HSE06's value rests on elemental Fe, and a hybrid is poorly suited to a magnetic metal.", "r²SCAN": 1.2, "HSE06": 0.41, "rev-vdW-DF2": 1.58}, {"member": "MgZn7Se8 (F-43m)", "note": "HSE06's value rests on elemental Fe, and a hybrid is poorly suited to a magnetic metal.", "r²SCAN": 1.18, "HSE06": 0.39, "rev-vdW-DF2": 1.58}, {"member": "Zn2SnO4 (P4_122)", "note": "HSE06's value rests on elemental Fe, and a hybrid is poorly suited to a magnetic metal. It has no larger supercell.", "r²SCAN": -0.67, "HSE06": -1.29, "rev-vdW-DF2": -0.11}, {"member": "MgZn3Se4 (P-43m)", "note": "HSE06's value rests on elemental Fe, and a hybrid is poorly suited to a magnetic metal.", "r²SCAN": 1.16, "HSE06": 0.36, "rev-vdW-DF2": 1.56}, {"member": "Zn4SeS3 (P-43m)", "note": "HSE06's value rests on elemental Fe, and a hybrid is poorly suited to a magnetic metal.", "r²SCAN": 1.13, "HSE06": 0.33, "rev-vdW-DF2": 1.51}, {"member": "MgZnSe2 (P-4m2)", "note": "HSE06's value rests on elemental Fe, and a hybrid is poorly suited to a magnetic metal.", "r²SCAN+rVV10": 1.21, "HSE06": 0.38, "rev-vdW-DF2": 1.57}, {"member": "MgZnO2 (Pmc2_1)", "note": "HSE06's value rests on elemental Fe, and a hybrid is poorly suited to a magnetic metal.", "r²SCAN": -0.33, "HSE06": -0.9, "rev-vdW-DF2": 0.17}, {"member": "ZnS (F-43m)", "note": "HSE06's value rests on elemental Fe, and a hybrid is poorly suited to a magnetic metal.", "r²SCAN": 1.11, "HSE06": 0.32, "rev-vdW-DF2": 1.47}], "agreement": {"margin": 0.1, "all methods": {"on_each_member's_sign": {"agree": 8, "disagree": 1}, "on_each_pair's_order": {"agree": 16, "disagree": 0, "too_close_to_tell": 20}}, "rev-vdW-DF2 against HSE06": {"on_each_member's_sign": {"agree": 8, "disagree": 1}, "on_each_pair's_order": {"agree": 16, "disagree": 0, "too_close_to_tell": 20}, "mean_difference": 1.16, "mean_absolute_difference_as_percent_of_the_mean_size": 211.4, "mean_absolute_difference_in_changes_between_members_as_percent_of_their_mean_size": 8.5}, "r²SCAN against HSE06": {"on_each_member's_sign": {"agree": 7, "disagree": 0}, "on_each_pair's_order": {"agree": 11, "disagree": 0, "too_close_to_tell": 10}, "mean_difference": 0.737, "mean_absolute_difference_as_percent_of_the_mean_size": 129.0, "mean_absolute_difference_in_changes_between_members_as_percent_of_their_mean_size": 13.6}, "r²SCAN+rVV10 against HSE06": {"on_each_member's_sign": {"agree": 2, "disagree": 0}, "on_each_pair's_order": {"agree": 0, "disagree": 0, "too_close_to_tell": 1}, "mean_difference": 0.795, "mean_absolute_difference_as_percent_of_the_mean_size": 172.8, "mean_absolute_difference_in_changes_between_members_as_percent_of_their_mean_size": 43.7}}}]}